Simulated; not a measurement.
{"formula": "BaCr2AsO10", "space_group": "P-1", "property": "refractive index and optical absorption", "method": {"name": "r²SCAN by independent particles, moved to HSE06's gap, without excitons, local fields, phonons or spin–orbit coupling", "program": "dft", "known_error": "In our tests on 54 crystals with direct gaps over 1.2 eV, it missed the refractive index measured below the gap by 3% on average, while Abbe numbers were about a quarter too high, and absorption near the edge was often only half the measured."}, "notes": ["Local fields, which are strong in an O–O pair, would lower the index most along its bond, and can halve the birefringence.", "The chromate ion also absorbs light below this gap, by an excitation within the ion, so the gap is no edge of absorption. The onsets and the Abbe number are then too high, and the index too low.", "The onsets share the error of HSE06's gap. We have no test on chromates, and in our tests on 35 oxides of other early transition metals with wide gaps, HSE06 lay 1.0 eV above the measured edge of absorption on average.", "Coordinates of k are in the reciprocal axes of the conventional cell.", "The remaining notes are on the crystal's structure and ground state.", "In a chromate or an alkali metal's vanadate, the gap in r²SCAN can be too wide, as four were by 15 to 23% in our tests."], "caution": "The crystal's structure or ground state is in some doubt; see the notes after the results.", "structure": {"cell": {"a": 7.413, "b": 7.959, "c": 8.327, "alpha": 119.79, "beta": 92.47, "gamma": 100.44}, "sites": [["Ba", "2i", 0.2189, 0.3435, 0.2911], ["Cr", "2i", 0.0791, 0.7745, 0.201], ["Cr", "2i", 0.2935, 0.8912, 0.7466], ["As", "2i", 0.3542, 0.2841, 0.7235], ["O", "2i", 0.0406, 0.6964, 0.9822], ["O", "2i", 0.1306, 0.3055, 0.7285], ["O", "2i", 0.1437, 0.0134, 0.3202], ["O", "2i", 0.1429, 0.6898, 0.5958], ["O", "2i", 0.2323, 0.6784, 0.2433], ["O", "2i", 0.2004, 0.0184, 0.9248], ["O", "2i", 0.3638, 0.0451, 0.6463], ["O", "2i", 0.4582, 0.3947, 0.9644], ["O", "2i", 0.4479, 0.3875, 0.6111], ["O", "2i", 0.4725, 0.8372, 0.8031]], "relaxed_in": "r²SCAN", "starting_structure": "a calculated one from the Alexandria database"}, "values": {"refractive_index_at_long_wavelengths": 1.97, "electronic_permittivity": 3.86, "refractive_index_at_589_nm": 2.03, "refractive_index_at_589_nm_by_polarisation": {"at 40° from c": 1.9, "at 42° from a": 2.08, "at 39° from b": 2.11}, "birefringence_at_long_wavelengths": 0.177, "birefringence_at_589_nm": 0.203, "abbe_number": 20, "onset_of_direct_absorption_at_1_per_μm_eV": 4.12, "onset_above_band_gap_eV": 0.04, "onset_of_direct_absorption_at_10_per_μm_eV": 4.35, "direct_absorption_at_589_nm_per_μm": 0, "efficiency_of_an_ideal_solar_cell_0.5_μm_thick_by_direct_absorption_percent": 0.0}, "ground_state": {"method": "r²SCAN", "program": "dft", "energy_above_hull_meV_per_atom": 57, "magnetic_order": "none"}, "notes_on_the_results": {"notes": ["Every transition is moved up by 1.24 eV, which makes the least direct gap 4.12 eV, as in HSE06. The band gap in HSE06 is 4.08 eV, and without phonons nothing is absorbed between the two.", "The transition across r²SCAN's least direct gap, at a point near k = (−0.23, 0.1, 0.01), is weak: its Kane energy 2|p|²/m is 0.02 eV, as a mean over polarisations. The first transition at that point whose mean Kane energy is 1 eV or more lies 2.66 eV higher.", "Some polarisation reaches 1 per μm at 4.12 eV, and at 4.27 eV all of them do, a spread of 0.15 eV. The first polarisation lies at 57° from b and the last at 43° from c, 84° apart.", "Up to 11 eV, the mean ε₂, smoothed by 0.1 eV, has peaks of 3.4 at 5.2 eV, 4.4 at 6.2 eV and 4.4 at 8.2 eV.", "The remaining notes are on the crystal's structure and ground state.", "The crystal's relaxation moved far from the starting structure."]}, "run_times": {"this_property": ["HSE06 single point with band energies (28 atoms, 3×3×3 k-mesh, bands at 11 k-points): 47 s on 16 vCPUs (AMD EPYC).", "r²SCAN single point with independent-particle optics (28 atoms, 48 k-points, 230 bands, k·p interpolation between the k-points): 45 s on 16 vCPUs (AMD EPYC).", "r²SCAN single point with independent-particle optics (28 atoms, 48 k-points, 1 k-point for the optics, 75 empty bands): 32 s on 16 vCPUs (AMD EPYC).", "Together these used 33 vCPU-minutes."]}}